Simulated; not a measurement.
{"formula": "MnBr2·2H2O", "space_group": "C2/m", "property": "magnetic ordering temperature, exchange couplings and magnons", "method": {"name": "r²SCAN+U+rVV10 (U = 1.7 eV on Mn) fit to collinear orders' energies, with a classical Monte Carlo", "program": "The DFT code and UppASD 6.0.2", "known_error": "On oxides and fluorides with a U it was mostly too low, and came within a quarter of the measured ordering temperature for 7 of 9 in our first test but only 1 of 11 in a second, where it gave 0.1 to 2 times the measured one, and it was far too high for a ferromagnetic iodide."}, "notes": ["These values belong to the calculated collinear order, which may well not be the real one, and another order would have others.", "The couplings are from the energies of collinear orders, with the relaxed crystal held. 18 runs were made, in cells of up to 36 atoms. The k-meshes have 18 to 45 points.", "The Curie–Weiss temperature is much rougher than an ordering temperature, and can have the wrong sign where couplings compete.", "A coupling's neighbours are the number of such pairs that an atom of its first site has, on average.", "With the same couplings, quantum spins S would have mean-field and Curie–Weiss temperatures (S + 1)/S times as large as these classical ones.", "With a U the couplings and magnons may still be too strong. Classical spins order too low, which can hide that in the temperature.", "The remaining notes are on the crystal's structure and ground state.", "In our tests on oxides of divalent Mn or Ni, the gap in r²SCAN with a U was mostly too narrow, by up to 1.8 eV.", "r²SCAN+U+rVV10 can choose the wrong magnetic order, or give one to a crystal that really has none."], "caution": "Some of these results are doubtful; see the notes after them.", "values": {"neel_temperature_K": null, "mean_field_temperature_K": null, "curie_weiss_temperature_K": -15, "model_keeps_the_order": null, "magnon_bandwidth_meV": null, "mean_spins_with_what_they_induce_μB": {"Mn": 5.0}, "chief_couplings": [{"pair": "Mn–Mn", "distance_Å": 3.86, "neighbours": 2, "spins": "half opposed", "J_meV": -0.7}, {"pair": "Mn–Mn", "distance_Å": 6.73, "neighbours": 4, "spins": "opposed", "J_meV": -0.39}, {"pair": "Mn–Mn", "distance_Å": 7.64, "neighbours": 2, "spins": "opposed", "J_meV": -0.21}, {"pair": "Mn–Mn", "distance_Å": 7.72, "neighbours": 2, "spins": "opposed", "J_meV": -0.31}]}, "structure": {"cell": {"a": 7.644, "b": 8.841, "c": 3.861, "beta": 97.43}, "sites": [["Mn", "2a", 0, 0, 0], ["O", "4g", 0, 0.2399, 0], ["H", "8j", 0.0784, 0.3053, 0.1524], ["Br", "4i", 0.2505, 0, 0.5514]], "relaxed_in": "r²SCAN+U+rVV10 (U = 1.7 eV on Mn)", "starting_structure": "a calculated one from the Materials Project"}, "ground_state": {"method": "r²SCAN+U+rVV10", "program": "dft", "energy_above_hull_meV_per_atom": 0, "magnetic_order": "antiferromagnetic"}, "notes_on_the_results": {"notes": ["They are fitted to E = −Σ J e·e over pairs of unit vectors, so a positive J favours parallel spins. There are 6 couplings, out to 7.7 Å, which take in those of longer bonds. Of the couplings, 2 are too small to tell from none, and taken as none. The fit misses the energies by 0.15 meV per spin, where those energies span 3.3 meV per spin. So large a misfit could hide weak couplings that matter, so the results are rough.", "All of one atom's couplings add up to: Mn +2.60 meV. In such a sum each counts as positive where it favours this order. In the model, parallel spins lie 3.3 meV per spin above this order, with the structure held.", "Cooled in UppASD, the model ends in a spiral or canted state, 0.15 meV per spin below this order. That gain is 10.1% of the cooled state's energy. In that state the Mn–Mn pairs at 3.86 Å that are parallel in this order have a mean cosine of −0.42, and the Mn–Mn pairs at 3.86 Å that are opposed in this order have a mean cosine of −0.42. The gain is under twice what the fit misses its own energies by, so it doesn't show which state is really lower.", "In a classical Monte Carlo (UppASD) the cooled state orders at 7.6 K, against 11 K in mean field. Since that state isn't the collinear order that was calculated, neither of its temperatures is given as a value."]}, "run_times": {"this_property": ["r²SCAN+U+rVV10 single point, 14 runs (spin-polarised): from 6 s (18 atoms, 40 k-points) to 10 s (36 atoms, 24 k-points) on 16 vCPUs (AMD EPYC), summing to 1.9 min.", "r²SCAN+U+rVV10 single point, 4 runs (18 atoms, 36 k-points, spin-polarised): 12 to 17 s each on 4 vCPUs (AMD EPYC), summing to 59 s.", "UppASD, classical Heisenberg Monte Carlo temperature scan with the model's ground state (4 spins and 20 couplings per cell, supercells of some thousands of spins): 21 s on 16 vCPUs (Intel Xeon).", "Together these used 40 vCPU-minutes."]}}